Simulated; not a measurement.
{"material": "amorphous Sc₂Si₂O₇ on 4H-SiC", "family": "amorphous insulators on GaN and silicon carbide", "design": {"channel": "4H-SiC", "host": "Si", "guest": "Sc", "share": 0.5, "nitrogen": 0}, "what": "one cell of amorphous Sc₂Si₂O₇", "formula": "Sc20O70Si20", "method": "Quenched from the melt with the learned potential PET-MAD, which also gave the vibrations, and relaxed with its cell in r²SCAN (our DFT code). The gap with vibrations is from one snapshot, so its difference from the gap at rest is noisy. A gap is at Γ. It passes over one filled level for every 20 anions, and up to as many empty ones that are spread over fewer than ten atoms. The optical permittivity is from r²SCAN in VASP.", "check_against_measurements": {"summary": "Barriers for holes were compared with 18 photoemission values from three groups, mostly of simple oxides on GaN. A change of insulator within one group's values was 0.63 eV off, against 1.03 eV for predicting no change, but among the metal oxides alone it was hardly better than predicting no change. Barriers for electrons failed the same check (1.6 eV off, no better than no change), and oxynitrides, the interface's own dipole and the other properties are unchecked.", "properties": {"barrier for holes": {"bar": "missed, with an error in a change of 0.63 eV, where 0.5 was allowed and predicting no change gives 1.03", "least_change_taken_as_resolved": "0.65 eV"}}, "failed": {"barrier for electrons": "an error in a change of 1.63 eV, against a bar of 0.50 and 1.60 for predicting no change"}}, "known_limit": "Against 12 measured cases on GaN and SiC, ten of this method's conduction edges were within about 0.8 eV, as often high as low. MgO's was about 3 eV too low, and that of an oxide of Al and Ti 1.5 eV too high. So a change in the barrier for electrons between insulators was no better than predicting none.", "caveats": ["By our own rule, a cell is partly crystallised if its cations' strongest Bragg peak is over half a perfect crystal's. Glassy ones have 0.15 to 0.4 of it, and some lie between.", "The hybrid's gaps of these glasses can miss those of real films by about 2 eV either way. Silica's is 9.9 eV against a measured 8.9 (Afanas'ev and Stesmans, 2000), and MgO's barriers on GaN are 2.3 eV for holes and 0.1 for electrons, against a measured 1.2 and 2.8 (Supardan and colleagues, 2019)."], "quench_ps": 13.8, "partly_crystallised": false, "density_g_cm3": 2.739, "optical_permittivity_zz": 2.879, "gap_ev": {"r2scan": 4.924, "hse06": 6.26, "dielectric_dependent_pbe0": 7.798, "dielectric_dependent_pbe0_with_vibrations": 7.525}, "cations": {"Sc": {"anions_around": 5.35, "median_bond_angstrom": 2.092}, "Si": {"anions_around": 4.05, "median_bond_angstrom": 1.627}}, "largest_force_left_ev_angstrom": 0.043, "structure_from_learned_potential": {"lattice_angstrom": [[11.648, 0.0, 0.0], [0.0, 11.648, 0.0], [0.0, 0.0, 11.648]], "sites_fractional": [["O", 0.0042, 0.0499, 0.2692], ["O", 0.395, 0.3351, 0.0141], ["O", 0.3705, 0.777, 0.0858], ["O", 0.2107, 0.8101, 0.9183], ["O", 0.4798, 0.3492, 0.3891], ["Sc", 0.0596, 0.8843, 0.908], ["O", 0.1808, 0.3668, 0.0711], ["O", 0.6913, 0.5568, 0.3241], ["O", 0.5872, 0.3474, 0.1855], ["Si", 0.02, 0.4086, 0.3393], ["O", 0.6352, 0.822, 0.96], ["Sc", 0.5865, 0.4212, 0.0309], ["O", 0.6869, 0.0113, 0.1551], ["O", 0.2582, 0.9229, 0.477], ["Sc", 0.556, 0.299, 0.7317], ["O", 0.2982, 0.3799, 0.5007], ["Sc", 0.3799, 0.0466, 0.4869], ["Si", 0.729, 0.4886, 0.8271], ["Sc", 0.6671, 0.7429, 0.8056], ["Si", 0.846, 0.9268, 0.7339], ["Sc", 0.513, 0.5917, 0.6291], ["O", 0.8204, 0.4956, 0.5109], ["O", 0.0033, 0.2478, 0.9038], ["Sc", 0.0295, 0.145, 0.7235], ["O", 0.8897, 0.4443, 0.306], ["O", 0.5903, 0.4429, 0.8286], ["O", 0.0361, 0.2748, 0.2935], ["O", 0.0449, 0.4002, 0.4753], ["O", 0.9524, 0.979, 0.6655], ["O", 0.0659, 0.3041, 0.6656], ["O", 0.0927, 0.1302, 0.0814], ["Sc", 0.6387, 0.8808, 0.564], ["O", 0.3034, 0.1941, 0.1717], ["O", 0.705, 0.3416, 0.389], ["O", 0.4709, 0.5924, 0.4644], ["O", 0.9656, 0.5486, 0.0255], ["Si", 0.8956, 0.6495, 0.9661], ["Si", 0.4268, 0.3261, 0.5211], ["Si", 0.9523, 0.1664, 0.3228], ["O", 0.3642, 0.5891, 0.6973], ["Si", 0.0521, 0.6755, 0.7457], ["O", 0.2133, 0.6546, 0.1052], ["O", 0.7245, 0.9993, 0.7039], ["O", 0.062, 0.8746, 0.4177], ["O", 0.4253, 0.241, 0.8089], ["Si", 0.1056, 0.1671, 0.9488], ["O", 0.1068, 0.495, 0.2775], ["Sc", 0.5845, 0.9811, 0.3139], ["Si", 0.3023, 0.3266, 0.1253], ["O", 0.5046, 0.4062, 0.6046], ["O", 0.1424, 0.0981, 0.5998], ["O", 0.7584, 0.2089, 0.0436], ["O", 0.9194, 0.1679, 0.4561], ["Si", 0.1856, 0.8945, 0.3589], ["Sc", 0.0998, 0.9268, 0.5754], ["O", 0.865, 0.9209, 0.8715], ["Si", 0.2923, 0.1062, 0.2775], ["Si", 0.7743, 0.4647, 0.3809], ["Sc", 0.5801, 0.6758, 0.3597], ["O", 0.0577, 0.9041, 0.0765], ["O", 0.8629, 0.1734, 0.7432], ["O", 0.0897, 0.0507, 0.8667], ["Si", 0.7324, 0.1415, 0.7166], ["Si", 0.2773, 0.7195, 0.9902], ["O", 0.8531, 0.7509, 0.0495], ["Si", 0.3332, 0.3004, 0.8883], ["O", 0.4019, 0.6366, 0.26], ["O", 0.886, 0.035, 0.0878], ["O", 0.1516, 0.5851, 0.7799], ["Si", 0.2854, 0.5508, 0.8002], ["Sc", 0.1578, 0.2599, 0.5208], ["O", 0.5813, 0.8094, 0.2444], ["O", 0.6768, 0.1983, 0.604], ["Sc", 0.3604, 0.4929, 0.3644], ["O", 0.6038, 0.1644, 0.3347], ["O", 0.7477, 0.4189, 0.9564], ["O", 0.2324, 0.2097, 0.9146], ["Sc", 0.7779, 0.8967, 0.0266], ["Sc", 0.8001, 0.6495, 0.5898], ["Si", 0.7783, 0.116, 0.1393], ["Sc", 0.1047, 0.5079, 0.1101], ["Sc", 0.8285, 0.2746, 0.9024], ["Sc", 0.5516, 0.7404, 0.0884], ["O", 0.2322, 0.7794, 0.2934], ["O", 0.9644, 0.6041, 0.6616], ["O", 0.9862, 0.7104, 0.8696], ["O", 0.2844, 0.4158, 0.8288], ["Sc", 0.9522, 0.4251, 0.6292], ["O", 0.6695, 0.1991, 0.8249], ["O", 0.2093, 0.9928, 0.2584], ["Si", 0.0218, 0.0228, 0.1335], ["O", 0.7128, 0.9887, 0.437], ["O", 0.5058, 0.933, 0.4802], ["O", 0.4146, 0.0463, 0.311], ["O", 0.0921, 0.7988, 0.6994], ["Sc", 0.7429, 0.1539, 0.4466], ["O", 0.7987, 0.8018, 0.6897], ["O", 0.6884, 0.5855, 0.707], ["O", 0.784, 0.6152, 0.8842], ["O", 0.6849, 0.7298, 0.4902], ["Si", 0.5904, 0.3008, 0.3124], ["O", 0.8262, 0.4111, 0.7574], ["O", 0.3315, 0.6165, 0.9177], ["Si", 0.3064, 0.713, 0.2014], ["O", 0.2539, 0.1648, 0.3981], ["O", 0.8241, 0.1734, 0.2604], ["O", 0.571, 0.5827, 0.058], ["O", 0.5573, 0.7707, 0.688], ["O", 0.4306, 0.196, 0.5644], ["O", 0.338, 0.4164, 0.2212]]}, "structure_after_r2scan": {"lattice_angstrom": [[11.885, -0.307, 0.289], [-0.307, 11.458, -0.012], [0.289, -0.012, 11.503]], "sites_fractional": [["O", 0.0066, 0.0466, 0.2769], ["O", 0.3903, 0.3395, 0.0107], ["O", 0.3542, 0.7889, 0.0856], ["O", 0.2106, 0.8288, 0.9107], ["O", 0.4878, 0.3503, 0.3875], ["Sc", 0.0579, 0.8867, 0.9073], ["O", 0.1817, 0.3625, 0.076], ["O", 0.7312, 0.5605, 0.315], ["O", 0.5947, 0.3336, 0.1826], ["Si", 0.0345, 0.4112, 0.337], ["O", 0.6272, 0.8074, 0.9716], ["Sc", 0.5792, 0.4136, 0.0313], ["O", 0.6853, 0.0132, 0.1612], ["O", 0.2519, 0.9189, 0.4751], ["Sc", 0.5588, 0.2986, 0.7292], ["O", 0.3082, 0.382, 0.5034], ["Sc", 0.3794, 0.0453, 0.4847], ["Si", 0.7267, 0.4868, 0.8281], ["Sc", 0.6625, 0.7365, 0.8124], ["Si", 0.8401, 0.9268, 0.7425], ["Sc", 0.5212, 0.5986, 0.6154], ["O", 0.8322, 0.4948, 0.5082], ["O", 0.0058, 0.2589, 0.9006], ["Sc", 0.0229, 0.1524, 0.7232], ["O", 0.9049, 0.4245, 0.3047], ["O", 0.5894, 0.4398, 0.8354], ["O", 0.0549, 0.2709, 0.3077], ["O", 0.0612, 0.4187, 0.472], ["O", 0.9483, 0.9822, 0.6713], ["O", 0.0619, 0.311, 0.6578], ["O", 0.0794, 0.1364, 0.0814], ["Sc", 0.6337, 0.8832, 0.568], ["O", 0.3004, 0.1823, 0.1613], ["O", 0.708, 0.3424, 0.3877], ["O", 0.4932, 0.5941, 0.4429], ["O", 0.9533, 0.5366, 0.0196], ["Si", 0.8891, 0.6435, 0.9702], ["Si", 0.4317, 0.3287, 0.5219], ["Si", 0.958, 0.1646, 0.3305], ["O", 0.3665, 0.5917, 0.6776], ["Si", 0.0546, 0.6793, 0.7484], ["O", 0.1984, 0.6564, 0.086], ["O", 0.7226, 0.996, 0.712], ["O", 0.0545, 0.8747, 0.4259], ["O", 0.4173, 0.2526, 0.8], ["Si", 0.0985, 0.1752, 0.9472], ["O", 0.1099, 0.5031, 0.2596], ["Sc", 0.5809, 0.9778, 0.3153], ["Si", 0.2978, 0.3201, 0.1258], ["O", 0.5115, 0.4107, 0.6036], ["O", 0.1386, 0.1074, 0.5968], ["O", 0.7835, 0.2025, 0.0461], ["O", 0.915, 0.1703, 0.4643], ["Si", 0.1772, 0.8878, 0.3608], ["Sc", 0.0962, 0.934, 0.5797], ["O", 0.8526, 0.917, 0.881], ["Si", 0.2966, 0.099, 0.2741], ["Si", 0.7925, 0.4606, 0.3773], ["Sc", 0.6212, 0.6744, 0.3532], ["O", 0.0598, 0.9025, 0.0784], ["O", 0.8575, 0.1763, 0.7502], ["O", 0.0782, 0.057, 0.865], ["Si", 0.7289, 0.1413, 0.7254], ["Si", 0.2726, 0.7375, 0.9795], ["O", 0.8481, 0.742, 0.0592], ["Si", 0.3287, 0.3115, 0.8845], ["O", 0.3757, 0.635, 0.2428], ["O", 0.8849, 0.0164, 0.1032], ["O", 0.1562, 0.5958, 0.7763], ["Si", 0.2882, 0.5652, 0.79], ["Sc", 0.1614, 0.2665, 0.5117], ["O", 0.588, 0.803, 0.2422], ["O", 0.6788, 0.1935, 0.6098], ["Sc", 0.3724, 0.4956, 0.3587], ["O", 0.6046, 0.1597, 0.3434], ["O", 0.741, 0.4172, 0.9584], ["O", 0.226, 0.2161, 0.9076], ["Sc", 0.7659, 0.8823, 0.0409], ["Sc", 0.8057, 0.6502, 0.5927], ["Si", 0.7888, 0.1105, 0.1455], ["Sc", 0.0949, 0.5004, 0.092], ["Sc", 0.8325, 0.2829, 0.9031], ["Sc", 0.5249, 0.7287, 0.0993], ["O", 0.207, 0.7669, 0.2935], ["O", 0.969, 0.609, 0.6627], ["O", 0.9867, 0.7085, 0.8754], ["O", 0.2838, 0.4314, 0.8342], ["Sc", 0.9557, 0.4301, 0.6239], ["O", 0.6618, 0.201, 0.8318], ["O", 0.2085, 0.9855, 0.2585], ["Si", 0.019, 0.0184, 0.1383], ["O", 0.7112, 0.9841, 0.4339], ["O", 0.5034, 0.9344, 0.4861], ["O", 0.4145, 0.0391, 0.3039], ["O", 0.0925, 0.8097, 0.7077], ["Sc", 0.7425, 0.1533, 0.447], ["O", 0.7972, 0.7989, 0.6955], ["O", 0.6875, 0.5828, 0.7066], ["O", 0.7818, 0.6157, 0.884], ["O", 0.6898, 0.7271, 0.4993], ["Si", 0.5959, 0.2968, 0.3138], ["O", 0.8236, 0.4141, 0.7541], ["O", 0.3372, 0.6447, 0.8996], ["Si", 0.2807, 0.7089, 0.1934], ["O", 0.2641, 0.1627, 0.3964], ["O", 0.8354, 0.1718, 0.2657], ["O", 0.5611, 0.573, 0.0745], ["O", 0.5588, 0.7672, 0.6941], ["O", 0.4334, 0.1963, 0.5637], ["O", 0.3373, 0.3989, 0.2304]]}, "run_times": ["r²SCAN and HSE06 on the channel's crystal in our DFT code (8 atoms): 8 s on 16 vCPUs (Intel Xeon).", "melt, quench and vibrations of the glass with PET-MAD, 6 runs (110 atoms): 1,724 to 2,504 s each on 4 vCPUs (AMD EPYC).", "r²SCAN relaxation of the glass in our DFT code, 6 runs (110 atoms): 144 to 370 s each on 16 vCPUs (AMD EPYC, Intel Xeon).", "levels of the glass in our DFT code, once with HSE06 and twice with dielectric-dependent PBE0, 6 runs (110 atoms): 204 to 1,012 s each on 16 vCPUs (AMD EPYC).", "melt and quench of the insulator on the channel with PET-MAD, 10 runs (279 atoms): 654 to 3,065 s each on 16 vCPUs (AMD EPYC, Intel Xeon).", "r²SCAN relaxation of the stack in our DFT code, 10 runs (375 atoms): 153 to 298 s each on 16 vCPUs (AMD EPYC, Intel Xeon)."]}